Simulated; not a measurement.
{"material": "amorphous Al₀.₅Sc₀.₅O₁.₂₉N₀.₁₄ on GaN", "family": "amorphous insulators on GaN and silicon carbide", "design": {"channel": "GaN", "host": "Sc", "guest": "Al", "share": 0.5, "nitrogen": 0.1}, "what": "one cell of amorphous Al₀.₅Sc₀.₅O₁.₂₉N₀.₁₄", "formula": "Al24Sc24N6O63", "method": "Quenched from the melt with the learned potential PET-MAD, which also gave the vibrations, and relaxed with its cell in r²SCAN (our DFT code). The gap with vibrations is from one snapshot, so its difference from the gap at rest is noisy. A gap is at Γ. It passes over one filled level for every 20 anions, and up to as many empty ones that are spread over fewer than ten atoms. The optical permittivity is from r²SCAN in VASP.", "check_against_measurements": {"summary": "Barriers for holes were compared with 18 photoemission values from three groups, mostly of simple oxides on GaN. A change of insulator within one group's values was 0.63 eV off, against 1.03 eV for predicting no change, but among the metal oxides alone it was hardly better than predicting no change. Barriers for electrons failed the same check (1.6 eV off, no better than no change), and oxynitrides, the interface's own dipole and the other properties are unchecked.", "properties": {"barrier for holes": {"bar": "missed, with an error in a change of 0.63 eV, where 0.5 was allowed and predicting no change gives 1.03", "least_change_taken_as_resolved": "0.65 eV"}}, "failed": {"barrier for electrons": "an error in a change of 1.63 eV, against a bar of 0.50 and 1.60 for predicting no change"}}, "known_limit": "Against 12 measured cases on GaN and SiC, ten of this method's conduction edges were within about 0.8 eV, as often high as low. MgO's was about 3 eV too low, and that of an oxide of Al and Ti 1.5 eV too high. So a change in the barrier for electrons between insulators was no better than predicting none.", "caveats": ["By our own rule, a cell is partly crystallised if its cations' strongest Bragg peak is over half a perfect crystal's. Glassy ones have 0.15 to 0.4 of it, and some lie between.", "The hybrid's gaps of these glasses can miss those of real films by about 2 eV either way. Silica's is 9.9 eV against a measured 8.9 (Afanas'ev and Stesmans, 2000), and MgO's barriers on GaN are 2.3 eV for holes and 0.1 for electrons, against a measured 1.2 and 2.8 (Supardan and colleagues, 2019)."], "quench_ps": 13.8, "partly_crystallised": false, "gap_ev": {"r2scan": 3.904, "hse06": 4.984, "dielectric_dependent_pbe0": 6.012, "dielectric_dependent_pbe0_with_vibrations": 5.942}, "cations": {"Al": {"anions_around": 4.375, "median_bond_angstrom": 1.809}, "Sc": {"anions_around": 5.917, "median_bond_angstrom": 2.134}}, "largest_force_left_ev_angstrom": 0.022, "structure_from_learned_potential": {"lattice_angstrom": [[11.233, 0.0, 0.0], [0.0, 11.233, 0.0], [0.0, 0.0, 11.233]], "sites_fractional": [["O", 0.6805, 0.8515, 0.1634], ["O", 0.9207, 0.2611, 0.7473], ["O", 0.1973, 0.5527, 0.495], ["O", 0.3823, 0.195, 0.3177], ["Al", 0.0767, 0.0802, 0.3132], ["Al", 0.0704, 0.3445, 0.2357], ["Al", 0.5748, 0.7177, 0.5212], ["Al", 0.342, 0.5575, 0.0658], ["O", 0.1836, 0.3557, 0.3406], ["Sc", 0.8638, 0.3543, 0.4033], ["O", 0.5024, 0.0053, 0.781], ["Sc", 0.7846, 0.5562, 0.5766], ["Sc", 0.8436, 0.3604, 0.8845], ["O", 0.0499, 0.3979, 0.8703], ["Al", 0.9015, 0.0478, 0.9873], ["Sc", 0.6363, 0.0931, 0.8616], ["Al", 0.3054, 0.6699, 0.5101], ["O", 0.9294, 0.2148, 0.9846], ["O", 0.8181, 0.0299, 0.8483], ["Al", 0.6607, 0.0132, 0.1564], ["O", 0.4391, 0.0021, 0.4319], ["Al", 0.8911, 0.5371, 0.136], ["O", 0.0516, 0.0254, 0.9289], ["Al", 0.7759, 0.7819, 0.0628], ["O", 0.308, 0.8605, 0.9847], ["O", 0.8263, 0.4893, 0.7455], ["Al", 0.8397, 0.8677, 0.8308], ["Sc", 0.8484, 0.2519, 0.1428], ["O", 0.5341, 0.7608, 0.3511], ["O", 0.0292, 0.7249, 0.4286], ["O", 0.2448, 0.2239, 0.8731], ["O", 0.7397, 0.7199, 0.4596], ["O", 0.1521, 0.3768, 0.1046], ["Al", 0.5801, 0.3468, 0.8242], ["O", 0.7115, 0.4151, 0.4857], ["O", 0.8078, 0.9831, 0.5295], ["O", 0.9697, 0.9509, 0.3488], ["O", 0.2343, 0.5845, 0.9573], ["O", 0.8842, 0.8754, 0.9975], ["Al", 0.161, 0.1559, 0.5902], ["Sc", 0.5788, 0.2506, 0.3084], ["Sc", 0.3514, 0.1004, 0.7783], ["Sc", 0.4882, 0.8352, 0.0247], ["Sc", 0.7033, 0.7243, 0.2867], ["N", 0.9833, 0.2069, 0.2667], ["O", 0.4025, 0.4114, 0.0402], ["O", 0.9431, 0.4414, 0.249], ["O", 0.142, 0.7887, 0.15], ["Sc", 0.6121, 0.0141, 0.5071], ["O", 0.4663, 0.6503, 0.0893], ["Sc", 0.0683, 0.2053, 0.8637], ["Al", 0.4183, 0.8749, 0.3381], ["Sc", 0.2905, 0.7625, 0.8289], ["O", 0.4736, 0.2362, 0.8674], ["N", 0.3177, 0.1124, 0.6054], ["O", 0.6029, 0.4902, 0.8814], ["O", 0.6828, 0.0166, 0.3301], ["O", 0.6904, 0.1275, 0.6768], ["Sc", 0.4676, 0.5891, 0.2876], ["Al", 0.5505, 0.8579, 0.747], ["N", 0.2877, 0.8056, 0.4151], ["Sc", 0.3261, 0.3506, 0.2221], ["O", 0.6996, 0.8249, 0.7812], ["Al", 0.0952, 0.9501, 0.7927], ["O", 0.2521, 0.9385, 0.7598], ["O", 0.6986, 0.2646, 0.889], ["O", 0.472, 0.7679, 0.8497], ["O", 0.6037, 0.98, 0.0009], ["Sc", 0.8389, 0.0828, 0.3709], ["O", 0.3329, 0.1949, 0.1005], ["O", 0.796, 0.4374, 0.0567], ["O", 0.1751, 0.0, 0.2251], ["Sc", 0.8904, 0.8291, 0.4999], ["Al", 0.0458, 0.6069, 0.5326], ["O", 0.078, 0.5865, 0.6931], ["O", 0.4515, 0.5984, 0.4837], ["Al", 0.1199, 0.4767, 0.9853], ["O", 0.6429, 0.5722, 0.2316], ["O", 0.3587, 0.3403, 0.5143], ["N", 0.5283, 0.8572, 0.5876], ["O", 0.6329, 0.6221, 0.6411], ["O", 0.8351, 0.2143, 0.5155], ["Al", 0.9949, 0.7107, 0.7479], ["Al", 0.401, 0.1719, 0.4769], ["Sc", 0.007, 0.4156, 0.6908], ["Al", 0.2159, 0.3944, 0.4881], ["Al", 0.4083, 0.0959, 0.1942], ["Al", 0.6826, 0.2571, 0.5808], ["O", 0.5601, 0.1373, 0.171], ["O", 0.3122, 0.5382, 0.219], ["O", 0.6821, 0.6849, 0.9874], ["Sc", 0.1235, 0.8323, 0.3258], ["Al", 0.3587, 0.274, 0.9709], ["O", 0.8061, 0.0749, 0.1171], ["O", 0.8541, 0.6888, 0.1652], ["Sc", 0.342, 0.9138, 0.5764], ["O", 0.9595, 0.8862, 0.7192], ["N", 0.5642, 0.2041, 0.4824], ["O", 0.4887, 0.4089, 0.3154], ["O", 0.1191, 0.0955, 0.458], ["O", 0.3, 0.7377, 0.6499], ["Al", 0.253, 0.9048, 0.1236], ["Sc", 0.6136, 0.5358, 0.0535], ["O", 0.5894, 0.3555, 0.6702], ["O", 0.7528, 0.2652, 0.2896], ["O", 0.9096, 0.6908, 0.6118], ["Sc", 0.7047, 0.6331, 0.812], ["O", 0.0732, 0.0932, 0.7089], ["O", 0.1294, 0.3154, 0.5954], ["Sc", 0.8686, 0.099, 0.6703], ["Sc", 0.036, 0.7465, 0.0153], ["Sc", 0.5136, 0.4204, 0.5162], ["O", 0.1024, 0.7831, 0.8511], ["O", 0.0092, 0.5728, 0.04], ["O", 0.9512, 0.4779, 0.5138], ["O", 0.8806, 0.7067, 0.8553], ["N", 0.4057, 0.9305, 0.1848]]}, "structure_after_r2scan": {"lattice_angstrom": [[11.331, 0.066, -0.04], [0.066, 10.963, -0.002], [-0.04, -0.002, 11.426]], "sites_fractional": [["O", 0.6741, 0.8489, 0.1506], ["O", 0.9217, 0.2566, 0.7533], ["O", 0.1988, 0.5519, 0.4969], ["O", 0.3847, 0.1968, 0.3167], ["Al", 0.0743, 0.0749, 0.3202], ["Al", 0.0681, 0.3425, 0.2429], ["Al", 0.5754, 0.7172, 0.521], ["Al", 0.3352, 0.5682, 0.0675], ["O", 0.1847, 0.3547, 0.3419], ["Sc", 0.8631, 0.353, 0.4059], ["O", 0.5016, 0.0097, 0.7804], ["Sc", 0.786, 0.559, 0.5755], ["Sc", 0.8429, 0.359, 0.8865], ["O", 0.0469, 0.3992, 0.8736], ["Al", 0.9042, 0.0451, 0.9909], ["Sc", 0.6402, 0.0903, 0.8595], ["Al", 0.3065, 0.6685, 0.5103], ["O", 0.9302, 0.2152, 0.9903], ["O", 0.8194, 0.0311, 0.8556], ["Al", 0.6629, 0.0136, 0.154], ["O", 0.4408, 0.0032, 0.4314], ["Al", 0.8844, 0.5365, 0.1405], ["O", 0.0534, 0.0231, 0.9309], ["Al", 0.7844, 0.7775, 0.0676], ["O", 0.3012, 0.8637, 0.9854], ["O", 0.8267, 0.4868, 0.7421], ["Al", 0.8412, 0.8662, 0.8355], ["Sc", 0.8498, 0.2536, 0.147], ["O", 0.5307, 0.7637, 0.353], ["O", 0.0319, 0.7172, 0.4207], ["O", 0.2448, 0.2247, 0.8762], ["O", 0.7352, 0.714, 0.4544], ["O", 0.1447, 0.3739, 0.1118], ["Al", 0.5801, 0.3492, 0.8207], ["O", 0.7104, 0.4161, 0.4852], ["O", 0.8109, 0.9786, 0.5263], ["O", 0.968, 0.9453, 0.345], ["O", 0.2138, 0.5941, 0.9732], ["O", 0.8911, 0.8673, 0.9985], ["Al", 0.1607, 0.1515, 0.5902], ["Sc", 0.581, 0.2554, 0.3114], ["Sc", 0.3528, 0.108, 0.7744], ["Sc", 0.4848, 0.8437, 0.0228], ["Sc", 0.6929, 0.7288, 0.2832], ["N", 0.9818, 0.205, 0.2763], ["O", 0.3922, 0.42, 0.0358], ["O", 0.9384, 0.4386, 0.251], ["O", 0.1501, 0.7845, 0.15], ["Sc", 0.6163, 0.0095, 0.506], ["O", 0.4622, 0.6582, 0.0812], ["Sc", 0.0688, 0.2044, 0.8689], ["Al", 0.4151, 0.8775, 0.3365], ["Sc", 0.2949, 0.7728, 0.8214], ["O", 0.4705, 0.2446, 0.8647], ["N", 0.3196, 0.1134, 0.6016], ["O", 0.6025, 0.4938, 0.879], ["O", 0.6882, 0.0003, 0.3278], ["O", 0.695, 0.1207, 0.6745], ["Sc", 0.4637, 0.5919, 0.2897], ["Al", 0.5513, 0.8598, 0.7468], ["N", 0.2896, 0.8033, 0.4123], ["Sc", 0.3227, 0.3528, 0.2212], ["O", 0.6979, 0.8317, 0.7885], ["Al", 0.097, 0.9512, 0.7943], ["O", 0.2543, 0.9435, 0.7599], ["O", 0.6979, 0.2643, 0.8843], ["O", 0.4721, 0.7725, 0.8493], ["O", 0.5962, 0.9909, 0.0021], ["Sc", 0.8371, 0.0815, 0.3706], ["O", 0.3396, 0.1987, 0.0993], ["O", 0.7926, 0.4317, 0.0623], ["O", 0.172, 0.9989, 0.2284], ["Sc", 0.8873, 0.8233, 0.4769], ["Al", 0.0467, 0.6049, 0.5307], ["O", 0.0759, 0.5853, 0.6884], ["O", 0.4537, 0.5994, 0.4859], ["Al", 0.1092, 0.4729, 0.9946], ["O", 0.6314, 0.574, 0.2258], ["O", 0.3605, 0.3401, 0.5138], ["N", 0.5299, 0.8595, 0.5891], ["O", 0.6365, 0.626, 0.6416], ["O", 0.8366, 0.2137, 0.5197], ["Al", 0.9946, 0.7157, 0.7388], ["Al", 0.4038, 0.1717, 0.4744], ["Sc", 0.0043, 0.413, 0.6919], ["Al", 0.2168, 0.3913, 0.4886], ["Al", 0.4141, 0.0991, 0.1936], ["Al", 0.6863, 0.2548, 0.582], ["O", 0.5644, 0.1392, 0.1777], ["O", 0.311, 0.5441, 0.2176], ["O", 0.6977, 0.6777, 0.9869], ["Sc", 0.1271, 0.8247, 0.3229], ["Al", 0.3589, 0.2778, 0.9694], ["O", 0.8074, 0.0723, 0.117], ["O", 0.8446, 0.6862, 0.1819], ["Sc", 0.3441, 0.9167, 0.5728], ["O", 0.9575, 0.8952, 0.726], ["N", 0.5678, 0.2036, 0.4819], ["O", 0.4847, 0.412, 0.3196], ["O", 0.1169, 0.0802, 0.4645], ["O", 0.3026, 0.7396, 0.6465], ["Al", 0.2525, 0.9089, 0.1251], ["Sc", 0.6086, 0.5405, 0.0492], ["O", 0.5919, 0.3544, 0.6694], ["O", 0.7546, 0.2566, 0.2938], ["O", 0.9134, 0.6986, 0.6018], ["Sc", 0.709, 0.6334, 0.8108], ["O", 0.0793, 0.0953, 0.7123], ["O", 0.1289, 0.3138, 0.5925], ["Sc", 0.8719, 0.0895, 0.6724], ["Sc", 0.0659, 0.7372, 0.0067], ["Sc", 0.5146, 0.4196, 0.5179], ["O", 0.1074, 0.7827, 0.8392], ["O", 0.9975, 0.5741, 0.0433], ["O", 0.95, 0.4754, 0.5152], ["O", 0.8817, 0.7039, 0.8414], ["N", 0.404, 0.9316, 0.1845]]}, "run_times": ["r²SCAN and HSE06 on the channel's crystal in our DFT code (4 atoms): 11 s on 16 vCPUs (Intel Xeon).", "melt, quench and vibrations of the glass with PET-MAD, 6 runs (117 atoms): 1,244 to 2,709 s each on 4 vCPUs (AMD EPYC, Intel Xeon).", "r²SCAN relaxation of the glass in our DFT code, 6 runs (117 atoms): 104 to 461 s each on 16 vCPUs (AMD EPYC, Intel Xeon).", "levels of the glass in our DFT code, once with HSE06 and twice with dielectric-dependent PBE0, 6 runs (117 atoms): 221 to 596 s each on 16 vCPUs (AMD EPYC, Intel Xeon).", "melt and quench of the insulator on the channel with PET-MAD, 10 runs (298 atoms): 1,345 to 2,176 s each on 16 vCPUs (AMD EPYC).", "r²SCAN relaxation of the stack in our DFT code, 10 runs (388 atoms): 337 to 770 s each on 16 vCPUs (Intel Xeon)."]}